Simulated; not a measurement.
{"formula": "InAlSb2", "space_group": "P-4m2", "property": "point defect", "of": {"defect": "In vacancy"}, "method": {"name": "HSE06 supercell at one k-point, with the atoms held where r²SCAN+rVV10 left them after a search in PBEsol, and corrected for its size", "program": "VASP 6.6.1, with our DFT code for the band gap and the permittivities, and pydefect 0.10.1 for the correction", "known_error": "This sort of defect wasn't checked systematically, but donors' levels deeper than 0.1 eV were 0.3 eV from measured ones on average, and anion vacancies' 0.5 eV."}, "notes": ["The remaining notes are on the crystal's structure and ground state.", "Without spin–orbit coupling, a narrow gap in r²SCAN+rVV10 of a compound of Sb, Te, Hg or Tl can be too wide as well as too narrow.", "With spin–orbit coupling a gap in r²SCAN+rVV10 is usually too narrow, so it needn't be nearer the real one than the gap without."], "caution": "Some of these results are doubtful; see the notes after them.", "structure": {"cell": {"a": 4.476, "c": 6.34}, "sites": [["In", "1a", 0, 0, 0], ["Al", "1c", 0.5, 0.5, 0.5], ["Sb", "2g", 0, 0.5, 0.2669]], "relaxed_in": "r²SCAN+rVV10", "starting_structure": "a calculated one from the Materials Project"}, "values": {"host_band_gap_eV": 1.26, "stable_charges": null, "transition_levels": [{"charges": "+3/+1", "above_valence_band_eV": 0.19, "below_conduction_band_eV": 1.07}, {"charges": "+1/-1", "above_valence_band_eV": null, "below_conduction_band_eV": null}, {"charges": "-1/-2", "above_valence_band_eV": null, "below_conduction_band_eV": null}, {"charges": "-2/-3", "above_valence_band_eV": 0.86, "below_conduction_band_eV": 0.4}]}, "ground_state": {"method": "r²SCAN+rVV10", "program": "our DFT code", "energy_above_hull_meV_per_atom": 8, "magnetic_order": "none"}, "notes_on_the_results": {"notes": ["Charges from +3 to −3 were calculated, in a supercell of 48 atoms whose images lie 11.8 Å apart. There, at one mean-value k-point, away from Γ, VASP relaxed about 32 defect structures with PBEsol, and then, with r²SCAN+rVV10, the best at each charge that the defect held. A relaxation stops, often at its first step in the second functional, once it is predicted to gain under 4 meV more in the first or 8 meV in the second, and that gain is counted. One that runs out of steps may have up to 50 meV left. The size correction (after Kumagai and Oba) uses a static permittivity of 13.5 to 13.8 by axis.", "VASP then ran HSE06 on seven of the defect's structures and on the perfect cell, with the atoms held. Those are the states that were stable in r²SCAN or might become so, and the hybrid hasn't tested any other charge. The valence-band top is the perfect cell's highest level, moved by r²SCAN's step from its k-point to the true top, and the gap of 1.3 eV is HSE06's by our DFT code. These values leave out spin–orbit coupling, which narrows the ground state's gap by 0.22 eV.", "A hybrid can put a charge's structures and spins in another order than r²SCAN+rVV10 does, and tends to favour bonds between anions. So any other one that r²SCAN+rVV10 had relaxed was to be repeated too, if by r²SCAN+rVV10's differences of energy it would come within 0.2 eV of being stable in HSE06, or within 0.8 eV where it has more such bonds than r²SCAN+rVV10's choice. That added two runs, at a charge of 0 and −1, but none of them changes the stable states.", "The level (+3/+1) lies 0.19 eV above the valence-band top and 1.07 eV below the conduction-band bottom. (−2/−3) lies 0.86 eV above the valence-band top and 0.40 eV below the conduction-band bottom.", "At a charge of −3, its 4 nearest Sb (at first 2.81 Å away) move about 0.4 Å inwards. At a charge of −2, with one unpaired electron and 63% of the atoms' spin on two Sb, its 4 nearest Sb (at first 2.81 Å away) move about 0.35 Å inwards. At a charge of −1, with two unpaired electrons and 63% of the atoms' spin on four Sb, its 4 nearest Sb (at first 2.81 Å away) move about 0.35 Å inwards. At a charge of +1, one Sb atom nearby moves 2.5 Å, into the empty site, and then has 3 Sb at 2.85 to 2.89 Å. At a charge of +3, one Sb atom nearby moves 2.4 Å, into the empty site, and then has 3 Sb at 2.87 Å.", "Where this defect's charge is +3, an atom has left its site, or a carrier lies some way off, so the defect has no clear centre. The size correction's point charge is then put at whichever of several places, among the defect's parts, makes the correction largest. One point charge describes so extended a defect only roughly, so that energy and its levels are less sure.", "At a charge of −1 or above, the vacancy's holes can bond the anions around it in many ways. So further starting structures brought those anions together, or moved one towards the empty site. The most promising new structures, if any, were also relaxed in r²SCAN+rVV10, and count where it finds them clearly lower. A still lower one isn't ruled out. That near the valence-band top, and at so high a charge, (+3/+1) may not lie in the gap at all, given the error of the correction for the cell's size.", "Each charge's spin was chosen at a k-point that splits degenerate levels, and in PBEsol unless another came close there, so a higher one may be the true one. At a charge of +1 and +3 it has in effect become Sb on In's site beside a vacancy of Sb. No barrier to that change was calculated, so a plain vacancy may persist, with other levels. Only the nearest neighbours are listed, so longer bonds may be left out.", "The study in r²SCAN has these doubts, which the hybrid hasn't tested. With the Fermi level at the valence-band top, Al on In's site and a distant vacancy of Al together cost 0.6 eV less, so there this vacancy may turn into such a pair.", "Separate calculations, on this crystal or similar ones, suggest that, at a charge of +3, +1 or 0, the vacancy may have a lower structure than this search found. So the values that this is estimated to change most aren't given, and others may be off by some tenths of an eV. The other values and notes are for the structures that were found, which may persist behind a barrier that wasn't calculated.", "The remaining notes are on the crystal's structure and ground state.", "The crystal lies 8 meV per atom above another structure of this formula, one from Alexandria in space group I-42d."]}, "run_times": {"this_property": ["Our DFT code, r²SCAN single point, 2 runs (4 atoms): 3 s (294 k-points) and 6 s (72 k-points) on 4 vCPUs.", "Our DFT code, r²SCAN single point with band energies, 3 runs (4 atoms): from 4 s (245 k-points, bands at 4 k-points) to 13 s (72 k-points, bands at 66 k-points) on 4 vCPUs (Intel Xeon), summing to 27 s.", "Our DFT code, HSE06 single point with band energies (4 atoms, 108 k-points, bands at 2 k-points): 17 s on 16 vCPUs (AMD EPYC).", "Our DFT code, r²SCAN DFPT Γ-point phonons, permittivity and Born charges with their ground state (4 atoms, 245 k-points, further k-points of its own for the field's response): 78 s on 4 vCPUs (Intel Xeon Platinum 8488C).", "pydefect, finite-size charge corrections, 43 runs: 2 to 5 s each on 4 vCPUs, summing to 1.7 min.", "Its runs, timed or not, include those on the perfect crystal, and the semilocal search for the defect's structures."]}}